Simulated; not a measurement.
{"series": "Capture at the (+2/+1) level of Si_Zn in wurtzite ZnO, alone and with a neighbouring defect", "what_changes": "the neighbour", "about": "These values are gathered from the members' own records, and the series may have further members that aren't given here. A pair of members is compared in the methods that have both. The methods disagree on it if two put it in opposite orders, each by more than any stated margin, and it's otherwise too close to tell if one is within that margin. Signs are counted likewise. A percentage is null where the mean size is within the margin. Agreement between methods doesn't show that they're right.", "quantities": [{"quantity": "the level above the valence band, in eV", "methods_and_checks": ["DFT, in supercells of 120 to 224 sites, with the screened hybrid HSE06, r²SCAN with 1/ε∞ of exact exchange (DD-r²SCAN), the middle-range hybrid HISS and plain r²SCAN. Each has its own band edges and its own curves, along the line between the two charges' minima. A small v is a vacancy. HSE06's levels passed their lab check, missing 55 measured ones, mostly in Si, Ge and GaN, by 0.13 eV on average (10% of the gap), while HISS's and r²SCAN's failed it. HSE06's differences within a host missed by 0.14 eV, nearly their own mean size, its only three in oxides were about 0.4 eV too shallow, and no gate oxide or silicon nitride was checked."], "members": [{"member": "Si_Zn–H_i", "note": "+2 is never the stable charge. Its own record has further notes.", "HSE06": 1.11, "DD-r²SCAN": 1.6, "HISS": 1.65, "r²SCAN": 0.3}, {"member": "Cu_Zn–Si_Zn", "note": "Its own record has further notes.", "HSE06": 1.83, "DD-r²SCAN": 2.45, "HISS": 2.32, "r²SCAN": 0.8}, {"member": "Ag_Zn–Si_Zn", "note": "It's outside the gap in r²SCAN.", "HSE06": 0.39, "DD-r²SCAN": 0.74, "HISS": 0.69, "r²SCAN": -0.19}], "agreement": {"margin": 0.03, "all methods": {"on_each_member's_sign": {"agree": 2, "disagree": 1}, "on_each_pair's_order": {"agree": 3, "disagree": 0}}, "DD-r²SCAN against HSE06": {"on_each_member's_sign": {"agree": 3, "disagree": 0}, "on_each_pair's_order": {"agree": 3, "disagree": 0}, "mean_difference": 0.487, "mean_absolute_difference_as_percent_of_the_mean_size": 43.8, "mean_absolute_difference_in_changes_between_members_as_percent_of_their_mean_size": 18.8}, "HISS against HSE06": {"on_each_member's_sign": {"agree": 3, "disagree": 0}, "on_each_pair's_order": {"agree": 3, "disagree": 0}, "mean_difference": 0.443, "mean_absolute_difference_as_percent_of_the_mean_size": 39.9, "mean_absolute_difference_in_changes_between_members_as_percent_of_their_mean_size": 16.7}, "r²SCAN against HSE06": {"on_each_member's_sign": {"agree": 2, "disagree": 1}, "on_each_pair's_order": {"agree": 3, "disagree": 0}, "mean_difference": -0.807, "mean_absolute_difference_as_percent_of_the_mean_size": 72.7, "mean_absolute_difference_in_changes_between_members_as_percent_of_their_mean_size": 31.2}}}, {"quantity": "the mean of the two charges' relaxation energies, in eV", "methods_and_checks": ["DFT, in supercells of 120 to 224 sites, with the screened hybrid HSE06, r²SCAN with 1/ε∞ of exact exchange (DD-r²SCAN), the middle-range hybrid HISS and plain r²SCAN. Each has its own band edges and its own curves, along the line between the two charges' minima. A small v is a vacancy. These missed their lab check: 20 in HSE06, mostly in GaN, were too large by 0.17 eV on average (53% of their mean), as an offset and not a factor, though changes within a host were good to 28%."], "members": [{"member": "Si_Zn–H_i", "note": "+2 is never the stable charge. Its own record has further notes. r²SCAN's rests on an extended curve.", "HSE06": 1.31, "DD-r²SCAN": 1.44, "HISS": 1.62, "r²SCAN": 0.95}, {"member": "Cu_Zn–Si_Zn", "note": "Its own record has further notes.", "HSE06": 0.88, "DD-r²SCAN": 0.95, "HISS": 0.97, "r²SCAN": 0.65}, {"member": "Ag_Zn–Si_Zn", "note": "r²SCAN's rests on an extended curve.", "HSE06": 0.76, "DD-r²SCAN": 0.79, "HISS": 0.89, "r²SCAN": 0.5}], "agreement": {"margin": 0.03, "all methods": {"on_each_member's_sign": {"agree": 3, "disagree": 0}, "on_each_pair's_order": {"agree": 3, "disagree": 0}}, "DD-r²SCAN against HSE06": {"on_each_member's_sign": {"agree": 3, "disagree": 0}, "on_each_pair's_order": {"agree": 3, "disagree": 0}, "mean_difference": 0.0767, "mean_absolute_difference_as_percent_of_the_mean_size": 7.8, "mean_absolute_difference_in_changes_between_members_as_percent_of_their_mean_size": 18.2}, "HISS against HSE06": {"on_each_member's_sign": {"agree": 3, "disagree": 0}, "on_each_pair's_order": {"agree": 3, "disagree": 0}, "mean_difference": 0.177, "mean_absolute_difference_as_percent_of_the_mean_size": 18.0, "mean_absolute_difference_in_changes_between_members_as_percent_of_their_mean_size": 40.0}, "r²SCAN against HSE06": {"on_each_member's_sign": {"agree": 3, "disagree": 0}, "on_each_pair's_order": {"agree": 3, "disagree": 0}, "mean_difference": -0.283, "mean_absolute_difference_as_percent_of_the_mean_size": 28.8, "mean_absolute_difference_in_changes_between_members_as_percent_of_their_mean_size": 23.6}}}, {"quantity": "the classical barrier to capturing an electron, in eV, where the level is in the gap and the curves give one under 2.5", "methods_and_checks": ["DFT, in supercells of 120 to 224 sites, with the screened hybrid HSE06, r²SCAN with 1/ε∞ of exact exchange (DD-r²SCAN), the middle-range hybrid HISS and plain r²SCAN. Each has its own band edges and its own curves, along the line between the two charges' minima. A small v is a vacancy. These missed their lab check: half of 16 in HSE06 were 0.12 to 2.3 eV where the measured activation energy is under 0.09, so a high one doesn't show that the real capture is slow."], "members": [{"member": "Si_Zn–H_i", "note": "+2 is never the stable charge. Its own record has further notes.", "HSE06": 0.02, "DD-r²SCAN": 0.07, "HISS": 0.03, "r²SCAN": 0.01}, {"member": "Cu_Zn–Si_Zn", "note": "Its own record has further notes.", "HSE06": 0.0, "DD-r²SCAN": 0.0, "HISS": 0.01, "r²SCAN": 0.01}, {"member": "Ag_Zn–Si_Zn"}]}, {"quantity": "the classical barrier to capturing a hole, in eV, where the level is in the gap and the curves give one under 2.5", "methods_and_checks": ["DFT, in supercells of 120 to 224 sites, with the screened hybrid HSE06, r²SCAN with 1/ε∞ of exact exchange (DD-r²SCAN), the middle-range hybrid HISS and plain r²SCAN. Each has its own band edges and its own curves, along the line between the two charges' minima. A small v is a vacancy. These missed their lab check: half of 16 in HSE06 were 0.12 to 2.3 eV where the measured activation energy is under 0.09, so a high one doesn't show that the real capture is slow."], "members": [{"member": "Si_Zn–H_i", "note": "+2 is never the stable charge. Its own record has further notes. DD-r²SCAN's rests on an extended curve.", "HSE06": 0.02, "DD-r²SCAN": 0.0, "HISS": 0.0}, {"member": "Cu_Zn–Si_Zn", "note": "Its own record has further notes. HISS's and r²SCAN's rest on an extended curve.", "r²SCAN": 0.0}, {"member": "Ag_Zn–Si_Zn", "note": "HISS's rests on an extended curve.", "HSE06": 0.04, "DD-r²SCAN": 0.0, "HISS": 0.01}]}]}